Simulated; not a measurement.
{"formula": "HfZr2Ni4Bi2Sb2", "space_group": "I-42m", "property": "relaxed structure and formation energy", "method": {"name": "r²SCAN", "program": "dft", "known_error": "On compounds other than oxides and halides in our tests, it missed measured formation enthalpies by 0.06 eV per atom and volumes by 1.6% on average. Its competing phases and elements may have used any of our builds. Put on one zero, their energies agreed within 0.13 meV per atom in nine of ten, but about one magnetic run in fifty ended in another state."}, "notes": ["A learned potential took the relaxation's first steps, and DFT finished it. No distortion of lower symmetry was looked for, except any that an order of spins or orbitals brings, so the crystal may be unstable against one.", "The values with spin–orbit coupling rest on a further run, with no atom moved. All the others leave it out. In our tests on four compounds of Pb, formation energies lay 0.12 eV per atom below measured enthalpies on average without the coupling, and 0.03 below with it.", "The hull is built from a list of measured and predicted phases of these elements, in the same method. Most of those were relaxed by a learned potential and then loosely by DFT, which in a few left the potential's cell as it was.", "In our tests the cohesive energies of 22 transition metals missed by 0.4 eV per atom on average, and a compound carries its elements' errors in proportion.", "Without spin–orbit coupling, which lowers free atoms of Tl, Pb, Bi and Po, the cohesive energy is too high.", "Our list of phases has no other structure of this formula, so none was compared."], "caution": "Some of these results are doubtful; see the notes after them.", "values": {"formation_energy_eV_per_atom": -0.554, "energy_above_hull_meV_per_atom": 14, "cohesive_energy_eV_per_atom": 4.74, "band_gap_eV": 0.69, "gap_is_direct": false, "least_direct_gap_eV": 1.01, "density_g_per_cm3": 9.21, "volume_Å3_per_atom": 20.62, "magnetic_order": "none", "formation_energy_with_spin_orbit_eV_per_atom": -0.529, "band_gap_with_spin_orbit_eV": 0.64, "least_direct_gap_with_spin_orbit_eV": 0.92, "dimensions_of_bonding": 3, "is_polar": false, "nearest_neighbours_Å": {"Hf–Ni": 2.54, "Ni–Bi": 2.63, "Ni–Sb": 2.64, "Zr–Ni": 2.64}, "neighbours": {"Hf": "4 Ni at 2.54 Å, 4 Sb at 3.07 Å and 2 Bi at 3.23 Å", "Zr": "4 Ni at 2.64 Å, 2 Sb at 3.01 Å and 4 Bi at 3.08 Å", "Ni": "1 Hf at 2.54 Å, 2 Bi at 2.63 and 2.68 Å, 2 Zr at 2.64 Å and 2 Sb at 2.64 Å", "Bi": "4 Ni (2 at 2.63 and 2 at 2.68 Å), 4 Zr at 3.08 Å and 1 Hf at 3.23 Å", "Sb": "4 Ni at 2.64 Å, 2 Zr at 3.01 Å and 2 Hf at 3.07 Å"}, "lowest_mixture_of_other_formulas": [{"formula": "Zr3Ni4Bi4", "space_group": "I-42m", "share_of_atoms": 0.5, "formation_energy_eV_per_atom": -0.445, "structure_is_from": "OQMD"}, {"formula": "Hf3Ni4Sb4", "space_group": "I-42m", "share_of_atoms": 0.333, "formation_energy_eV_per_atom": -0.67, "structure_is_from": "OQMD"}, {"formula": "Zr3Ni4Sb4", "space_group": "I-42m", "share_of_atoms": 0.167, "formation_energy_eV_per_atom": -0.731, "structure_is_from": "OQMD"}], "energy_above_that_mixture_meV_per_atom": 14}, "structure": {"cell": {"a": 6.143, "c": 12.02}, "sites": [["Hf", "2a", 0, 0, 0], ["Zr", "4d", 0, 0.5, 0.25], ["Ni", "8i", 0.2359, 0.2359, 0.125], ["Bi", "4e", 0, 0, 0.2683], ["Sb", "4c", 0, 0.5, 0]], "relaxed_in": "r²SCAN", "before_relaxation": {"source": "a calculated one from the Open Quantum Materials Database", "space_group": "I-42m", "cell": {"a": 6.192, "c": 12.079}, "sites": [["Hf", "2a", 0, 0, 0], ["Zr", "4d", 0, 0.5, 0.25], ["Ni", "8i", 0.2358, 0.2358, 0.1242], ["Bi", "4e", 0, 0, 0.2686], ["Sb", "4c", 0, 0.5, 0]]}}, "notes_on_the_results": {"notes": ["With a gap as narrow as this crystal's, r²SCAN can put the wrong valley lowest, as it does in Ge.", "The formation energy is relative to hcp Hf, ω-Zr (lower in r²SCAN than its usual form), ferromagnetic fcc Ni, rhombohedral Bi and rhombohedral Sb.", "No moments survive from a start with parallel spins.", "The band gap is indirect, from Γ to a point near k = (0.07, 0, 1). The least direct gap lies at a point near k = (0.34, 0, 1). Here k is in the reciprocal axes of the conventional cell.", "Spin–orbit coupling changes the gap by at most a third, and on average narrows the direct gaps by under a third of the least one, so the bands are taken not to be inverted by it.", "Without spin–orbit coupling, a narrow gap in r²SCAN of a compound of Sb, Te, Hg or Tl can be too wide as well as too narrow."]}, "run_times": {"relaxation_and_ground_state": ["The learned potential PET-OMat, first guess at the structure, which DFT may not use (11 atoms): 11 s on 4 vCPUs (AMD EPYC).", "r²SCAN single point, 4 runs (11 atoms): from 13 s (75 k-points) to 25 s (6×6×6 k-mesh) on 4 vCPUs (AMD EPYC), summing to 84 s.", "r²SCAN relaxation (11 atoms, 75 k-points, 5 steps): 21 s on 4 vCPUs (AMD EPYC).", "r²SCAN single point with band energies, 3 runs (11 atoms, 5×5×5 k-mesh): from 23 s (bands at 22 k-points) to 37 s (bands at 70 k-points) on 4 vCPUs (AMD EPYC), summing to 89 s.", "r²SCAN+SOC single point with band energies, 2 runs (11 atoms, 75 k-points): 17 s (bands at 11 k-points) and 19 s (with a search for the band edges over many further k-points) on 16 vCPUs (AMD EPYC).", "Together these used 23 vCPU-minutes."]}}